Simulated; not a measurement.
{"material": "amorphous SiO₂/largely crystalline HfO₂ with an oxide layer of 75% Nb and 25% Ac", "family": "dipole layers between amorphous silica and largely crystalline hafnia", "design": {"dopant": "Ac", "codopant": "Nb", "share": 75}, "added_cations_1e14_per_cm2": {"Ac": 1.81, "Nb": 5.44}, "method": "Learned potentials made this structure. NEP89 quenched the two films, and PET-MAD relaxed them, and then, with every mass set to 25 u, melted the middle of the stack at 5000 K, held it at 3200 K for 4.5 ps, cooled it to 1400 K in 9 ps and then to 100 K, and relaxed it. r²SCAN at 500 eV (PAW, Γ point, dipole correction) then relaxed it for up to 12 steps, towards 0.12 eV/Å. Atoms tagged 0 stayed where the potentials put them, and those tagged 2 moved as one body. The undoped stacks' and crystalline oxides' values were calculated beforehand in the DFT code, with the same PAW files. A threshold shift is the vacuum step of a blank, which is the same stack with a layer of HfO₂, less this stack's.", "check_against_measurements": "This method missed its check: for six elements, differences between mean shifts were 0.32 V off, where 0.25 was allowed and predicting no change gives 0.44. That supports a large change's direction, and not its size. The other quantities are unchecked. No measured shift was compared for Ac. No measured shift was compared for Nb.", "limits": "There is no silicon channel, gate metal or fixed charge, and the layer was put at the interface by hand. The potentials have no explicit long-range electrostatics. PET-MAD's energies favour large dipoles more than r²SCAN's do, so it probably exaggerates differences between layers. The slab's free faces can set its gap. The melt's height is fixed by an assumed volume for each oxide, which the added thickness mostly repeats.", "note": "This is one small glass. Its step scatters from glass to glass by 0.6 to 1.2 V, depending on the layer, so only the mean of many is a prediction. A state's shares are as the DFT code divides it among the atoms, and another division would give other shares.", "zero_of_the_shifts": "The blank only adds HfO₂ to HfO₂, which should shift nothing, yet its vacuum step lies 0.26 ± 0.05 V from that of the stack with no layer, for an unknown cause. So the zero of these shifts is unsure by about that much, and those from the blank were mostly more negative than the measured ones. This layer's mean shift is negative from the blank and positive from the stack with no layer, so the calculation doesn't show which way it moves a threshold.", "threshold_shift_of_all_cells_V": {"mean": -0.181, "standard_error": 0.074, "cells": 128, "mean_from_the_stack_with_no_layer": 0.084}, "r2SCAN": {"vacuum_step_hafnia_less_silica_eV": -1.414, "slab_gap_eV": 3.44, "highest_filled_state_shares": {"O": 0.95, "Si": 0.0, "Hf": 0.05, "Nb": 0.0, "Ac": 0.0}, "lowest_empty_state_shares": {"O": 0.33, "Si": 0.01, "Hf": 0.02, "Nb": 0.64, "Ac": 0.0}, "threshold_shift_V": -0.13, "largest_force_left_eV_per_angstrom": 0.062, "dopants": {"Ac": {"effective_coordination_number": 6.51, "oxygen_bond_angstrom": 2.564, "share_of_its_oxygens_on_Si": 0.23, "share_of_its_oxygens_on_Hf": 0.46}, "Nb": {"effective_coordination_number": 4.6, "oxygen_bond_angstrom": 1.921, "share_of_its_oxygens_on_Si": 0.28, "share_of_its_oxygens_on_Hf": 0.44}}, "Si_O_Si_bridges": 44, "oxygens_on_one_Si": 8, "O_O_bonds": 0}, "structure_from_the_learned_potentials": {"cell_angstrom": [10.5, 10.5, 30.0], "elements": "O Si Si Si O O O Si O O O O O O O Si O O Si Si O O Si O O Si O O Si O Si O Si O Si O O O Si O O O O O Si Si O O O Si O O O O Si O O Si O O O O O Si O Si O Si Si Si O O O O O Hf O Hf O O Hf Hf Hf Hf Hf O O O Hf O O O O Hf O Hf O O O O O O O O O O O O O Hf O Hf Hf O Hf Hf O O O O Hf Hf O O O Hf O O Hf O Hf Hf Hf O O O Hf O O O O Hf O O Nb O O O Ac Nb Nb O O O O O Ac Nb O O O O Nb O O Nb O O O O", "tags": "11101010011010101100010010001110100001111110111101101010100001010011101011112111111121212122222122121222122212212221111121112221112222112212212111111111111111111111111111", "positions_angstrom": [[2.859, 6.621, 10.777], [5.792, 8.613, 10.239], [2.879, 8.171, 10.352], [6.634, 8.382, 7.591], [6.156, 9.174, 14.169], [3.826, 2.789, 8.906], [0.163, 9.273, 13.009], [9.465, 2.589, 8.358], [0.504, 2.255, 7.895], [6.874, 6.241, 14.035], [1.579, 8.351, 9.426], [0.215, 10.23, 7.852], [1.647, 0.899, 12.717], [9.564, 5.928, 6.171], [5.761, 9.474, 11.603], [0.152, 10.073, 6.217], [2.953, 3.77, 10.98], [7.488, 5.242, 11.557], [8.408, 1.641, 5.922], [4.251, 2.934, 7.366], [5.741, 6.997, 7.593], [4.098, 0.15, 13.574], [5.97, 5.375, 7.514], [7.142, 5.053, 6.45], [1.802, 5.306, 16.352], [5.689, 0.572, 6.184], [8.088, 7.968, 7.048], [10.138, 7.206, 8.482], [9.446, 2.418, 11.443], [4.27, 8.558, 9.649], [6.284, 5.526, 10.509], [8.391, 1.663, 7.557], [4.007, 2.65, 10.481], [6.766, 9.087, 9.033], [2.854, 0.858, 6.23], [1.548, 0.157, 5.557], [4.211, 0.313, 5.514], [1.297, 0.718, 10.089], [0.089, 7.878, 9.849], [7.93, 2.768, 11.687], [5.494, 2.791, 11.098], [0.216, 0.759, 14.844], [4.911, 5.296, 11.376], [4.683, 4.481, 7.067], [9.766, 8.287, 12.078], [2.31, 0.353, 11.314], [0.477, 6.5, 14.234], [9.464, 2.138, 9.876], [3.076, 2.492, 6.304], [6.506, 2.544, 12.347], [0.081, 7.017, 11.331], [6.43, 4.784, 8.949], [9.587, 8.982, 10.57], [9.149, 4.119, 7.962], [7.494, 4.992, 13.185], [2.651, 0.53, 7.84], [2.63, 9.283, 11.516], [9.586, 7.378, 6.948], [9.504, 0.503, 5.523], [8.792, 3.213, 5.523], [6.974, 1.133, 5.333], [3.637, 1.176, 11.005], [6.045, 9.573, 6.678], [5.526, 10.225, 13.047], [5.433, 1.809, 7.22], [8.686, 4.574, 6.468], [9.619, 1.103, 12.37], [0.189, 0.354, 13.281], [3.295, 5.259, 11.53], [1.196, 0.878, 8.474], [1.193, 0.342, 17.339], [10.424, 8.464, 6.051], [8.425, 2.563, 20.948], [4.9, 2.653, 21.032], [4.89, 10.485, 20.847], [4.989, 6.604, 19.143], [10.185, 1.236, 22.852], [3.247, 4.137, 20.64], [4.9, 7.888, 20.976], [9.922, 7.519, 19.143], [5.072, 1.463, 19.427], [10.172, 3.844, 20.541], [10.017, 9.088, 20.455], [6.681, 9.244, 20.562], [6.685, 5.015, 24.24], [1.682, 2.552, 20.825], [4.937, 8.967, 24.605], [9.38, 9.911, 18.358], [4.937, 7.599, 23.134], [4.6, 5.652, 17.314], [3.181, 3.764, 22.654], [6.685, 6.483, 22.846], [10.189, 3.764, 22.657], [10.185, 5.013, 24.243], [3.183, 1.235, 22.849], [8.332, 1.287, 19.182], [4.932, 3.718, 24.605], [1.438, 8.964, 24.606], [1.693, 2.846, 17.276], [10.184, 6.483, 22.85], [8.498, 10.449, 20.693], [1.437, 3.717, 24.617], [1.434, 0.906, 24.667], [8.435, 0.91, 24.666], [0.045, 4.868, 18.777], [8.432, 6.162, 24.664], [6.692, 3.762, 22.657], [4.936, 0.908, 24.659], [6.755, 2.703, 19.015], [4.936, 2.349, 23.133], [6.693, 9.012, 22.651], [1.702, 1.651, 18.966], [1.435, 7.598, 23.132], [1.434, 6.16, 24.664], [8.436, 7.6, 23.132], [1.158, 6.412, 19.499], [0.877, 3.522, 14.496], [6.556, 8.017, 18.944], [1.324, 10.241, 20.025], [1.356, 5.06, 21.006], [10.185, 10.26, 24.237], [3.227, 9.359, 20.574], [1.439, 7.881, 20.945], [5.08, 5.181, 20.604], [3.187, 6.484, 22.85], [6.688, 10.264, 24.236], [10.187, 9.013, 22.65], [3.587, 3.042, 18.858], [8.113, 6.935, 18.259], [8.316, 7.98, 21.038], [1.434, 2.351, 23.141], [8.437, 2.353, 23.139], [3.184, 10.26, 24.236], [8.44, 3.718, 24.616], [9.593, 6.282, 16.692], [8.738, 9.333, 15.43], [3.184, 5.013, 24.241], [6.689, 1.235, 22.846], [3.471, 9.597, 16.175], [4.937, 6.16, 24.667], [8.439, 8.967, 24.607], [6.912, 4.148, 20.493], [3.184, 9.012, 22.649], [8.859, 1.475, 16.913], [7.444, 7.948, 14.666], [8.515, 7.932, 12.996], [8.631, 5.082, 20.667], [7.311, 7.448, 16.458], [10.089, 3.653, 16.68], [0.522, 4.746, 13.246], [3.308, 4.33, 17.168], [6.422, 1.084, 13.006], [3.391, 0.405, 18.718], [6.341, 7.12, 10.411], [10.19, 2.263, 19.072], [4.014, 3.257, 15.914], [2.792, 1.328, 15.069], [0.691, 6.904, 16.039], [6.886, 5.507, 18.796], [6.588, 0.19, 18.991], [0.014, 3.592, 11.789], [0.794, 8.818, 16.062], [2.396, 9.268, 17.51], [3.023, 5.61, 19.202], [3.617, 8.371, 18.87], [9.779, 10.359, 16.546], [9.019, 4.746, 13.708], [1.737, 7.407, 17.725], [2.376, 5.223, 12.869], [6.464, 3.733, 13.459]]}, "structure_after_r2SCAN": {"cell_angstrom": [10.5, 10.5, 30.0], "elements": "O Si Si Si O O O Si O O O O O O O Si O O Si Si O O Si O O Si O O Si O Si O Si O Si O O O Si O O O O O Si Si O O O Si O O O O Si O O Si O O O O O Si O Si O Si Si Si O O O O O Hf O Hf O O Hf Hf Hf Hf Hf O O O Hf O O O O Hf O Hf O O O O O O O O O O O O O Hf O Hf Hf O Hf Hf O O O O Hf Hf O O O Hf O O Hf O Hf Hf Hf O O O Hf O O O O Hf O O Nb O O O Ac Nb Nb O O O O O Ac Nb O O O O Nb O O Nb O O O O", "tags": "11101010011010101100010010001110100001111110111101101010100001010011101011112111111121212122222122121222122212212221111121112221112222112212212111111111111111111111111111", "positions_angstrom": [[2.899, 6.495, 10.609], [5.815, 8.578, 10.235], [2.903, 8.078, 10.298], [6.634, 8.382, 7.591], [6.158, 9.093, 14.166], [3.826, 2.789, 8.906], [0.185, 9.228, 12.982], [9.465, 2.589, 8.358], [0.504, 2.255, 7.895], [6.918, 6.152, 14.021], [1.614, 8.314, 9.37], [0.215, 10.23, 7.852], [1.707, 0.817, 12.664], [9.564, 5.928, 6.171], [5.817, 9.43, 11.592], [0.152, 10.073, 6.217], [3.016, 3.644, 11.053], [7.513, 5.192, 11.544], [8.408, 1.641, 5.922], [4.251, 2.934, 7.366], [5.741, 6.997, 7.593], [4.172, 0.164, 13.472], [5.97, 5.375, 7.514], [7.142, 5.053, 6.45], [1.876, 5.265, 16.183], [5.689, 0.572, 6.184], [8.088, 7.968, 7.048], [10.138, 7.206, 8.482], [9.479, 2.39, 11.405], [4.3, 8.508, 9.637], [6.312, 5.5, 10.507], [8.391, 1.663, 7.557], [4.052, 2.544, 10.469], [6.766, 9.087, 9.033], [2.854, 0.858, 6.23], [1.548, 0.157, 5.557], [4.211, 0.313, 5.514], [1.303, 0.66, 10.081], [0.121, 7.882, 9.828], [7.973, 2.746, 11.68], [5.524, 2.664, 11.122], [0.246, 0.727, 14.78], [4.945, 5.229, 11.362], [4.683, 4.481, 7.067], [9.784, 8.254, 12.047], [2.356, 0.249, 11.264], [0.452, 6.444, 14.131], [9.453, 2.076, 9.849], [3.076, 2.492, 6.304], [6.567, 2.45, 12.349], [0.116, 7.002, 11.288], [6.43, 4.784, 8.949], [9.627, 8.984, 10.552], [9.149, 4.119, 7.962], [7.529, 4.908, 13.166], [2.651, 0.53, 7.84], [2.635, 9.169, 11.487], [9.586, 7.378, 6.948], [9.504, 0.503, 5.523], [8.792, 3.213, 5.523], [6.974, 1.133, 5.333], [3.683, 1.035, 10.872], [6.045, 9.573, 6.678], [5.602, 10.17, 13.036], [5.433, 1.809, 7.22], [8.686, 4.574, 6.468], [9.68, 1.08, 12.321], [0.238, 0.312, 13.221], [3.329, 5.187, 11.47], [1.196, 0.878, 8.474], [1.28, 0.276, 17.194], [10.424, 8.464, 6.051], [8.518, 2.491, 20.801], [4.998, 2.571, 20.879], [4.976, 10.407, 20.694], [5.075, 6.524, 18.998], [10.283, 1.156, 22.695], [3.346, 4.052, 20.488], [4.984, 7.81, 20.832], [10.046, 7.421, 19.033], [5.156, 1.375, 19.275], [10.274, 3.754, 20.377], [10.128, 9.011, 20.297], [6.777, 9.173, 20.412], [6.783, 4.935, 24.084], [1.772, 2.468, 20.667], [5.034, 8.887, 24.448], [9.493, 9.798, 18.25], [5.034, 7.519, 22.978], [4.664, 5.63, 17.153], [3.278, 3.685, 22.498], [6.782, 6.403, 22.689], [10.286, 3.684, 22.501], [10.282, 4.934, 24.087], [3.28, 1.156, 22.693], [8.421, 1.204, 19.04], [5.03, 3.638, 24.448], [1.535, 8.884, 24.45], [1.789, 2.782, 17.106], [10.282, 6.404, 22.694], [8.6, 10.364, 20.552], [1.535, 3.637, 24.46], [1.532, 0.826, 24.51], [8.532, 0.83, 24.509], [0.193, 4.759, 18.637], [8.529, 6.082, 24.507], [6.79, 3.682, 22.501], [5.034, 0.828, 24.502], [6.838, 2.617, 18.871], [5.033, 2.269, 22.977], [6.79, 8.932, 22.495], [1.796, 1.587, 18.792], [1.532, 7.518, 22.975], [1.531, 6.08, 24.508], [8.533, 7.521, 22.976], [1.267, 6.32, 19.365], [0.958, 3.456, 14.351], [6.648, 7.926, 18.825], [1.432, 10.152, 19.852], [1.452, 4.978, 20.877], [10.283, 10.181, 24.081], [3.324, 9.266, 20.422], [1.559, 7.803, 20.803], [5.168, 5.102, 20.473], [3.284, 6.404, 22.693], [6.785, 10.184, 24.08], [10.285, 8.933, 22.494], [3.681, 2.965, 18.704], [8.216, 6.824, 18.222], [8.405, 7.887, 20.865], [1.532, 2.271, 22.984], [8.535, 2.273, 22.982], [3.282, 10.18, 24.08], [8.538, 3.638, 24.459], [9.664, 6.172, 16.624], [8.786, 9.255, 15.335], [3.282, 4.933, 24.085], [6.786, 1.155, 22.69], [3.527, 9.467, 16.021], [5.034, 6.081, 24.51], [8.536, 8.887, 24.451], [6.986, 4.059, 20.336], [3.282, 8.932, 22.493], [8.892, 1.37, 16.83], [7.476, 7.873, 14.626], [8.517, 7.884, 12.932], [8.721, 5.004, 20.437], [7.419, 7.377, 16.414], [10.12, 3.561, 16.527], [0.556, 4.71, 13.152], [3.382, 4.304, 17.018], [6.567, 0.989, 13.013], [3.483, 0.336, 18.55], [6.375, 7.092, 10.416], [10.281, 2.178, 18.922], [4.105, 3.247, 15.772], [2.826, 1.309, 15.006], [0.734, 6.833, 15.93], [6.926, 5.404, 18.644], [6.684, 0.104, 18.855], [0.038, 3.586, 11.68], [0.83, 8.744, 15.974], [2.477, 9.183, 17.375], [3.125, 5.52, 19.059], [3.73, 8.291, 18.716], [9.846, 10.277, 16.435], [9.056, 4.644, 13.672], [1.821, 7.325, 17.599], [2.393, 5.266, 12.783], [6.506, 3.644, 13.458]]}, "run_times": ["melt and quench of 2 cells with the learned potential PET-MAD, 64 runs (170 atoms): 3,037 to 6,193 s each on 4 vCPUs (AMD EPYC, Intel Xeon).", "r²SCAN relaxation, 128 runs (170 atoms): 350 to 2,711 s each on 16 vCPUs (AMD EPYC, Intel Xeon).", "HSE06 single point, 4 runs (170 atoms): 1,071 to 3,193 s each on 16 vCPUs (AMD EPYC, Intel Xeon)."]}